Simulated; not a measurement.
{"formula": "V3Cr2Au", "space_group": "P4/mmm", "property": "relaxed structure and formation energy", "method": {"name": "r²SCAN", "program": "our DFT code", "known_error": "On magnetic metals in our tests, it missed measured formation enthalpies by 0.08 eV per atom and volumes by 2% on average. Its competing phases and elements may have used any of our builds. Put on one zero, their energies agreed within 0.13 meV per atom in nine of ten, but about one magnetic run in fifty ended in another state."}, "notes": ["A learned potential took the relaxation's first steps, and DFT finished it. No distortion of lower symmetry was looked for, except any that an order of spins or orbitals brings, so the crystal may be unstable against one.", "The values with spin–orbit coupling rest on a further run, with no atom moved and the spins started along c. All the others leave it out. In our tests on six compounds, our DFT code and VASP differed by 0.01 eV per atom on average in the coupling's effect on the formation energy.", "The hull is built from a list of measured and predicted phases of these elements, in the same method. Most of those were relaxed by a learned potential and then loosely by DFT, which in a few left the potential's cell as it was.", "In our tests the cohesive energies of 22 transition metals missed by 0.4 eV per atom on average, and a compound carries its elements' errors in proportion.", "The states at the Fermi level are averaged over about 0.1 eV.", "A label such as V1 counts that element's sites, in the structure's order.", "The formation energy is relative to bcc V, antiferromagnetic bcc Cr and fcc Au.", "Our list of phases has no other structure of this formula, so none was compared.", "r²SCAN puts the magnetic metals Cr, Fe and Co too low in energy beside many of their compounds, so one that has been made can seem unstable, most of all where that element is among its competing phases. In our tests, the formation energies of CoSb, Co₂P, Zr₂Co, HfCo₂, FeGe, FeSi and Cr₃Si lay about 0.1 to 0.2 eV per atom above measured ones, but those of Pt's alloys with Cr or Fe (CrPt₃, FePt, FePt₃ and Fe₃Pt) lay about as far below.", "r²SCAN can give a metal moments that are too large, or that the real one lacks, and can choose the wrong order.", "r²SCAN's large moments on V made several metals' volumes over 5% too large in our tests."], "structure": {"cell": {"a": 3.039, "c": 9.038}, "sites": [["V", "1a", 0, 0, 0], ["V", "2g", 0, 0, 0.3088], ["Cr", "2h", 0.5, 0.5, 0.1612], ["Au", "1d", 0.5, 0.5, 0.5]], "relaxed_in": "r²SCAN", "before_relaxation": {"source": "a calculated one from the Alexandria database", "space_group": "P4/mmm", "cell": {"a": 2.952, "c": 9.363}, "sites": [["V", "1a", 0, 0, 0], ["V", "2g", 0, 0, 0.2973], ["Cr", "2h", 0.5, 0.5, 0.1576], ["Au", "1d", 0.5, 0.5, 0.5]]}}, "values": {"formation_energy_eV_per_atom": 0.005, "energy_above_hull_meV_per_atom": 86, "cohesive_energy_eV_per_atom": 4.06, "band_gap_eV": 0.0, "states_at_fermi_level_per_eV_per_atom": 0.79, "unenhanced_sommerfeld_coefficient_mJ_per_K2_per_mol_of_atoms": 1.87, "density_g_per_cm3": 9.02, "volume_Å3_per_atom": 13.92, "magnetic_order": "ferrimagnetic", "kind_of_order_is_decided_in_this_method": true, "net_moment_μB_per_formula_unit": 1.59, "formation_energy_with_spin_orbit_eV_per_atom": -0.009, "band_gap_with_spin_orbit_eV": 0.0, "states_at_fermi_level_with_spin_orbit_per_eV_per_atom": 0.78, "dimensions_of_bonding": 3, "is_polar": false, "nearest_neighbours_Å": {"V–Cr": 2.53, "V–Au": 2.76}, "neighbours": {"V1": "8 Cr at 2.60 Å and 6 V (2 at 2.79 and 4 at 3.04 Å)", "V2": "4 Cr at 2.53 Å, 4 Au at 2.76 Å and 5 V (1 at 2.79 and 4 at 3.04 Å)", "Cr": "8 V (4 at 2.53 and 4 at 2.60 Å), 5 Cr (1 at 2.91 and 4 at 3.04 Å) and 1 Au at 3.06 Å", "Au": "8 V at 2.76 Å, 4 Au at 3.04 Å and 2 Cr at 3.06 Å"}, "lowest_mixture_of_other_formulas": [{"formula": "V3Au", "space_group": "Pm-3n", "share_of_atoms": 0.667, "formation_energy_eV_per_atom": -0.121, "structure_is_from": "the Materials Project"}, {"formula": "Cr", "share_of_atoms": 0.333}], "energy_above_that_mixture_meV_per_atom": 86}, "run_times": {"relaxation_and_ground_state": ["The learned potential PET-OMat, first guess at the structure, which DFT may not use (6 atoms): 9 s on 4 vCPUs (AMD EPYC).", "Our DFT code, r²SCAN single point, 16 runs (spin-polarised): from 21 s (6 atoms, 128 k-points) to 4.5 min (12 atoms, 196 k-points, light settings) on 4 vCPUs, summing to 23 min.", "Our DFT code, r²SCAN single point, 5 runs (12 atoms, spin-polarised, light settings): from 25 s (200 k-points) to 99 s (196 k-points) on 16 vCPUs, summing to 4.2 min.", "Our DFT code, r²SCAN relaxation (6 atoms, 486 k-points, 6 steps): 8 s on 4 vCPUs (AMD EPYC).", "Our DFT code, r²SCAN relaxation, 4 runs (6 atoms, spin-polarised): from 7 s (432 k-points, 5 steps) to 16 s (392 k-points, 9 steps) on 16 vCPUs (AMD EPYC), summing to 43 s.", "Our DFT code, r²SCAN single point, 29 runs: from 6 s (6 atoms, 432 k-points, light settings) to 52 s (12 atoms, 200 k-points, spin-polarised, light settings) on 4 vCPUs, summing to 8.0 min.", "Our DFT code, r²SCAN single point with band energies (6 atoms, 1,024 k-points, bands at 234 k-points, spin-polarised): 15 s on 16 vCPUs (AMD EPYC).", "Our DFT code, r²SCAN single point with density of states (6 atoms, 200 k-points, 1,600-point k-mesh for the density of states, spin-polarised): 18 s on 4 vCPUs (Intel Xeon).", "Our DFT code, r²SCAN+SOC single point with density of states (6 atoms, 200 k-points, 1,600-point k-mesh for the density of states): 14 s on 16 vCPUs (Intel Xeon).", "Together these used 3.6 vCPU-hours."]}}